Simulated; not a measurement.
{"material": "amorphous Sb₁₃Ge₅Te₇₆S₆", "nominal_atomic_percent": {"Ge": 5.0, "S": 6.0, "Sb": 13.0, "Te": 76.0}, "how_its_cells_were_made": "A learned potential (a NEP) cooled 6 melts of about 100 atoms (starting temperature 1200 K) at 0.7 K/ps, under 0.3 GPa, and another, PET-MAD, annealed them. VASP, in r²SCAN+rVV10 without spin, then relaxed each glass's atoms and volume at 0 K. The melts were cooled under a load, which was chosen to bring six trial glasses near their measured densities. So fast a quench leaves more disorder than a real glass has, and the composition may really crystallise or unmix.", "cells": 6, "density": {"method": "The volume that VASP's r²SCAN+rVV10 gave after the learned potential's quench.", "known_error": "It was about 4% under the measured density in 32 chalcogenide glasses and films.", "g_per_cm3": 5.61}, "thermal_conductivity": {"method": "Calculated by the harmonic theory of Allen and Feldman, in r²SCAN+rVV10 without spin, by our plane-wave PAW DFT code. That relaxed each cell's atoms again at its volume, to 0.003 eV/Å, and found its force constants by perturbation theory, at 300 eV and Γ. They were interpolated to 4×4×4 wavevectors, with the long-ranged forces of the Born charges. Those forces are left out in cells 1, 2, 3, 4 and 5, and the levels there are smeared by 0.05 eV. A mode's diffusivity sums its couplings to the others by the heat flux, and we gave that sum's delta function a Gaussian's standard deviation of 0.25 to 0.28 meV, which is four spacings of the lower half of the modes. The modes have Bose–Einstein statistics, and the structure is frozen at every temperature. Anharmonicity, the long free paths of sound waves, any electrons' heat and a film's interfaces are left out.", "known_error": "It usually reads low, and it failed its check on changes. For about 35 chalcogenide glasses and films at room temperature, it gave a median of about 0.75 of the measured value, and 0.6 to 1.15 for eight in ten. Most bulk selenides read about 0.7, as did Ge₂Sb₂Te₅, the best-measured film, while one laboratory's films and two Te-rich glasses mostly read high. It followed the changes among bulk Ge–Ga–Se glasses, but among like tellurides it did worse than assuming none. Other temperatures are unchecked, and many such glasses soften or crystallise below 600 K.", "numerical_tests": "In tests on about ten chalcogenide cells, another k-point moved the value at 300 K by up to 4%, and the recommended 500 eV by about 1% at most. Leaving out the Born charges' forces lowered it by 2 to 6%. VASP's force constants, with our own sum, gave 7% more in one cell. Twice the atoms moved GeSe₂'s by −1 ± 3%.", "cautions": ["Some of these results are doubtful; see the notes after them."], "at_300_k_w_per_m_k": 0.145, "its_standard_error_over_the_cells": 0.002, "by_cell_at_300_k_w_per_m_k": {"1": 0.148, "2": 0.146, "3": 0.151, "4": 0.146, "5": 0.143, "6": 0.139}, "thermal_diffusivity_at_300_k_mm2_per_s": 0.126, "by_temperature_w_per_m_k": {"100 K": 0.138, "150 K": 0.142, "200 K": 0.144, "250 K": 0.145, "300 K": 0.145, "400 K": 0.146, "500 K": 0.146, "600 K": 0.146}, "notes_on_the_results": {"cautions": ["In cells 1, 5 and 6, some interpolated modes away from Γ are imaginary, and are left out.", "Cell 2: Its response to a field was very uneven, or off by over 10% by the program's estimate, so it was run again without the field."]}}, "minimum_thermal_conductivity": {"method": "Cahill and Pohl's formula, for comparison, with the speeds of sound from Voigt's averages of VASP's r²SCAN+rVV10 elastic constants. For those a learned potential proposed how the ions follow a strain.", "known_error": "It reads high. For about 35 chalcogenides, the value at 300 K was a median 1.3 times the measured one, and 1.1 to 2.1 for eight in ten. Such cells' Young's moduli average about 14% under the measured ones, so the speeds are probably a little low.", "longitudinal_and_transverse_speeds_km_per_s": [2.23, 1.24], "at_300_k_w_per_m_k": 0.24, "at_high_temperature_w_per_m_k": 0.24}, "thermodynamics": {"method": "Our harmonic sums over the same r²SCAN+rVV10 modes of our DFT code, at constant volume.", "known_error": "They weren't checked against measurements. They leave out anharmonicity, expansion, the glass transition and the configurational entropy.", "heat_capacity_j_per_g_k": {"100 K": 0.174, "150 K": 0.191, "200 K": 0.199, "250 K": 0.203, "300 K": 0.205, "400 K": 0.207, "500 K": 0.209, "600 K": 0.209}, "vibrational_entropy_at_300_k_j_per_k_and_mole_of_atoms": 49.7, "zero_point_energy_mev_per_atom": 18.4}, "vibrations": {"method": "Our sums over the same harmonic r²SCAN+rVV10 modes and Allen–Feldman diffusivities of our DFT code, with the cells pooled. A participation ratio is 1 where all atoms share a mode's energy equally.", "known_error": "They weren't checked against measurements. In four cells of various glasses, VASP's wavenumbers agreed within about 5 cm⁻¹ (root mean square). So small a cell describes the lowest band poorly, and overstates a localised mode's participation ratio.", "columns": ["per cent of the modes", "their mean diffusivity in mm²/s", "per cent of the conductivity at 300 K", "their mean participation ratio at Γ", "per cent of the infrared intensity at Γ, by the Born charges of cell 6"], "by_wavenumber_per_cm": {"0 to 20": [4.0, 0.453, 14.9, 0.39, 1.9], "20 to 40": [13.4, 0.269, 29.3, 0.49, 6.1], "40 to 60": [16.5, 0.183, 24.4, 0.47, 8.4], "60 to 80": [15.5, 0.125, 15.6, 0.41, 12.5], "80 to 100": [10.0, 0.074, 5.9, 0.27, 8.4], "100 to 120": [7.2, 0.054, 3.1, 0.19, 6.2], "120 to 140": [8.4, 0.047, 3.1, 0.2, 11.2], "140 to 160": [9.9, 0.034, 2.6, 0.18, 9.3], "160 to 180": [7.4, 0.017, 1.0, 0.12, 6.6], "180 to 200": [1.1, 0.002, 0.0, 0.03, 1.1], "200 to 220": [1.2, 0.003, 0.0, 0.03, 0.7], "220 to 240": [1.3, 0.003, 0.0, 0.02, 2.8], "240 to 260": [0.4, 0.002, 0.0, 0.03, 4.4], "260 to 280": [0.4, 0.003, 0.0, 0.02, 8.3], "280 to 300": [0.9, 0.003, 0.0, 0.02, 8.4], "300 to 320": [0.5, 0.0, 0.0, 0.02, 0.0], "320 to 340": [0.3, 0.0, 0.0, 0.02, 0.0], "340 to 360": [0.4, 0.001, 0.0, 0.04, 0.0], "360 to 380": [0.9, 0.002, 0.0, 0.03, 3.6], "380 to 400": [0.1, 0.0, 0.0, 0.03, 0.0]}}, "run_times": ["r²SCAN+rVV10 relaxation, perturbation theory and Allen–Feldman sums in our DFT code, 5 runs (97 to 103 atoms): 1,236 to 3,217 s each on 16 vCPUs (AMD EPYC).", "r²SCAN+rVV10 relaxation, perturbation theory with a field and Allen–Feldman sums in our DFT code, 2 runs (103 atoms): 3,692 to 3,717 s each on 16 vCPUs (AMD EPYC)."]}